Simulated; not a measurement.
{"formula": "Mg3Mn2Al18", "space_group": "Fd-3m", "property": "Bader charges", "method": {"name": "r²SCAN, with Bader's analysis of the density", "program": "our DFT code", "known_error": "In our tests on over 100 crystals, our DFT code's and VASP's mean charges of an element differed by 0.01 e in the median, and by about 0.3 e at most, in perchlorates, where our DFT code's match a calculation with all the electrons."}, "notes": ["Sites are numbered by element in the order of the structure's list, and are given only where an element's atoms differ by 0.05 e or more.", "A Bader charge is not an oxidation state: in a salt it's usually smaller, and in an alloy it also counts how the atoms share the space.", "Our own script averages the atoms' charges, and gives any maximum of the density on a bond between two like atoms of a non-metal or metalloid to those atoms.", "Electrons between the atoms, as in an electride, count as an atom's unless the density has a maximum there.", "The remaining notes are on the crystal's structure and ground state.", "r²SCAN can give a metal moments that are too large, or that the real one lacks, and can choose the wrong order."], "structure": {"origin_choice": 2, "cell": {"a": 14.394}, "sites": [["Mg", "8a", 0.125, 0.125, 0.125], ["Mg", "16c", 0, 0, 0], ["Mn", "16d", 0.5, 0.5, 0.5], ["Al", "48f", 0.488, 0.125, 0.125], ["Al", "96g", 0.0582, 0.0582, 0.326]], "relaxed_in": "r²SCAN", "starting_structure": "a calculated one from the Materials Project"}, "values": {"mean_charges_e": {"Mg": 1.51, "Mn": -2.01, "Al": -0.03}, "charges_of_unlike_sites_e": {"Mg1": 1.46, "Mg2": 1.53, "Al1": 0.38, "Al2": -0.23}, "mean_basin_volumes_Å3": {"Mg": 7.0, "Mn": 20.6, "Al": 17.2}}, "ground_state": {"method": "r²SCAN", "program": "our DFT code", "energy_above_hull_meV_per_atom": 0, "magnetic_order": "ferromagnetic"}, "run_times": {"this_property": ["Our DFT code, r²SCAN single point with Bader charges (46 atoms, 128 k-points, spin-polarised): 3.3 min on 16 vCPUs (AMD EPYC)."]}}